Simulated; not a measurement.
{"formula": "Au2PdAl", "space_group": "Cmcm", "property": "electric field gradients and quadrupole couplings", "method": {"name": "r²SCAN", "program": "our DFT code", "known_error": "These runs use's own PAW data, which differ from the ground state's."}, "notes": ["The gradients are for atoms at rest. Vzz is the tensor's principal value of largest size. A coupling is the size of eQVzz/h, for the isotope's tabulated quadrupole moment Q (Stone, IAEA, INDC(NDS)-0833, 2021).", "Spin–orbit coupling is left out, which can move the gradients at and beside Au. In our tests it moved some heavy elements' by next to nothing, and Bi's in Bi₂Se₃ by over half."], "caution": "Some of these results are doubtful; see the notes after them.", "values": {"sites": {"Au": {"Vzz_1e21_V_per_m2": -12.6, "asymmetry": 0.52, "Vzz_axis": "towards a neighbouring Au", "isotope": "197Au", "quadrupole_coupling_size_MHz": 167, "highest_NQR_line_MHz": 87.1}, "Pd": {"Vzz_1e21_V_per_m2": 6.06, "asymmetry": 0.54, "isotope": "105Pd", "quadrupole_coupling_size_MHz": 96.7, "highest_NQR_line_MHz": 27.6}, "Al": {"Vzz_1e21_V_per_m2": -1.63, "asymmetry": 0.02, "isotope": "27Al", "quadrupole_coupling_size_MHz": 5.78, "highest_NQR_line_MHz": 1.73}}}, "structure": {"cell": {"a": 3.013, "b": 11.323, "c": 7.594}, "sites": [["Au", "8f", 0, 0.1241, 0.058], ["Pd", "4c", 0, 0.4441, 0.25], ["Al", "4c", 0, 0.7659, 0.25]], "relaxed_in": "r²SCAN", "starting_structure": "a calculated one from the Alexandria database"}, "ground_state": {"method": "r²SCAN", "program": "our DFT code", "energy_above_hull_meV_per_atom": 67, "magnetic_order": "none"}, "notes_on_the_results": {"notes": ["By Löwdin's projections in our DFT code, Au's d orbitals hold 9.67 electrons, and dxy + dx²−y² − (dxz + dyz)/2 − dz² is +0.04, with z along the axis of Vzz. These counts move charge from anions to cations, so they compare only between sites with like neighbours, and to about 0.03 electron. A positive imbalance makes Vzz more positive, but uneven p orbitals, which aren't counted, often outweigh it.", "The gradient at Pd is what is left of large parts that cancel. In our repeats of gradients over 0.3 × 10²¹ V/m² that passed our other checks, our DFT code's and VASP's sizes differed by over a quarter at 3 of 36 sites of Pd.", "The gradient at Au is less sure than the known error says. Those of linear gold(I) were 11 to 38% too small, and those of square-planar gold(III) up to 1.9 mm/s off, most of all where the measured one is near zero.", "At Pd and Al, a coarser mesh of k-points may change the gradient by up to a quarter, or by 0.04 × 10²¹ V/m² where it is small.", "The remaining notes are on the crystal's structure and ground state.", "The crystal's relaxation began in space group P2_1/m with 8 atoms in the primitive cell, and ended within 0.03 Å of the higher symmetry of space group Cmcm.", "Another structure of this formula, one from Alexandria in space group Fmmm, lies 30 meV per atom below the crystal."]}, "run_times": {"this_property": ["Our DFT code, r²SCAN single point with electric field gradients (8 atoms, 3,240 k-points): 2.2 min on 4 vCPUs (Intel Xeon).", "Our DFT code, r²SCAN single point with electric field gradients on a coarser k-mesh as a check (8 atoms, 1,470 k-points): 96 s on 4 vCPUs (Intel Xeon).", "Our DFT code, r²SCAN single point (8 atoms, 800 k-points): 50 s on 4 vCPUs (Intel Xeon).", "Together these used 19 vCPU-minutes."]}}